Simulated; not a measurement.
{"formula": "Hf3Cu4Si2", "space_group": "P-62m", "property": "optical response and colour of a metal", "method": {"name": "r²SCAN", "program": "dft", "known_error": "In our tests on 21 metals, its reflectance near 633 nm missed the measured one by 4 percentage points in the median, but by 19 to 28 in copper, TiN and AuAl₂, and in an earlier test by 38 in VN."}, "notes": ["The spectrum is that of independent particles, without local fields or spin–orbit coupling. The free electrons' damping isn't calculated, but taken as 0.1 eV. The transitions between bands are smeared by 0.1 eV, and their lifetimes, which would smooth peaks and dips, are left out.", "A reflectance is a flat surface's at normal incidence, and the colour is that of its mirror reflection in daylight. They and ε are means over polarisations. The film is free-standing and has that mean ε, and the sunlight is AM1.5G. The sphere is far smaller than the wavelength, and a value for a range is a mean over photon energy.", "r²SCAN puts the filled d bands of Cu too high, so any transitions from them begin too low, in a true metal by some tenths of an eV.", "The lowest plasmon is taken as the first energy at which ε₁ rises through zero with an ε₂ under 2, or under 5 if that zero is sharp. The strongest peak of energy loss can lie far higher. Over 8 eV ε₁ often grazes zero, so the plasmon can be many eV wide, and another zero could have counted. Its energy hasn't been tested against measurement."], "structure": {"cell": {"a": 6.264, "c": 3.958}, "sites": [["Hf", "3f", 0.4129, 0, 0], ["Cu", "1a", 0, 0, 0], ["Cu", "3g", 0.7533, 0, 0.5], ["Si", "2d", "1/3", "2/3", 0.5]], "relaxed_in": "r²SCAN", "starting_structure": "a calculated one from the Materials Project"}, "values": {"unscreened_plasma_energy_of_free_electrons_eV": 2.47, "least_unscreened_plasma_energy_over_polarisations_eV": 2.42, "polarisation_of_plasmon_and_onset": "none, as they are those of the mean ε", "lowest_plasmon_eV": 17.08, "interband_onset_eV": null, "reflectance_percent": {"450 nm": 52, "550 nm": 51, "633 nm": 50, "650 nm": 50}, "permittivity_at_633_nm": {"ε1": 9.6, "ε2": 22}, "interband_ε2": {"0.5 eV": 36, "0.75 eV": 30, "1 eV": 27, "1.25 eV": 23, "1.5 eV": 21, "2 eV": 22, "3 eV": 16, "5 eV": 10}, "colour_CIELAB": {"L*": 77, "a*": 0, "b*": -1, "C*": 1}, "sunlight_absorbed_by_an_opaque_piece_percent": 48, "daylight_through_a_10_nm_film_percent": 20, "width_of_hyperbolic_range_eV": 0.0, "absorption_of_a_small_sphere_in_water_um2_per_um3": {"400 to 700 nm": 12, "700 to 1350 nm": 4.7}, "mean_interband_ε2_from_800_to_2500_nm": 26}, "ground_state": {"method": "r²SCAN", "program": "dft", "energy_above_hull_meV_per_atom": 0, "magnetic_order": "none"}, "notes_on_the_results": {"notes": ["The free electrons' plasma energy is 2.47 eV (2.4 across c and 2.6 along c). The mean ε₁ first rises through zero at 0.48 eV, but with an ε₂ of 43 that is too damped to count as a plasmon. The lowest zero that is sharp, or has little loss, is the plasmon at 17.08 eV.", "Up to 8 eV, the mean ε₂ of the transitions between bands has a local peak of 12 at 4.6 eV. It is already over 1 at 0.3 eV, the lowest energy that is looked at, so no onset is given. A clear window, in which it stays under 1 just above the plasmon, is looked for only where the plasmon lies under 5 eV.", "At 633 nm, depending on the polarisation, it reflects 52% across c and 46% along c, a contrast of 6 points.", "The absorption of a small sphere of it in water has no strong, clear peak between 0.5 and 5 eV, but rises to 49 μm² per μm³ by 5 eV. The sphere's plasmon needs ε₁ near −3.5 and a small ε₂.", "From 2.82 eV to 3.89 eV, ε₁ is negative for one polarisation and positive for another, and that is the widest of several such stretches. But to count as hyperbolic it has to be larger in size than ε₂ in both, and no such range is 0.05 eV wide. Within that stretch it comes nearest at 3.36 eV, where ε is −3.2 + 14i across c and 3.9 + 9.1i along c."]}, "run_times": {"this_property": ["r²SCAN single point with independent-particle optics (9 atoms, 539 k-points, 57 empty bands): 77 min on 4 vCPUs (AMD EPYC)."]}}